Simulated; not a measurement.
{"formula": "Cs2Mg3Br8", "space_group": "C2/m", "property": "effective masses", "method": {"name": "r²SCAN+rVV10 without spin–orbit coupling or phonons, as the bare bands' conductivity masses, averaged over each edge's carriers at 300 K", "program": "The DFT code and BoltzTraP2 26.3.1", "known_error": "We have no test on bands as narrow as its holes', whose masses depend strongly on the functional, and whose real carriers often hop as small polarons, while in our tests the electrons' masses of 12 semiconductors were 8% off HSE06's."}, "notes": ["A carrier's mass is the harmonic mean over directions.", "The distance to the next band is the least at one k-point, among the states within 0.1 eV of the edge.", "Coordinates of k are in the reciprocal axes of the conventional cell.", "The remaining notes are on the crystal's structure and ground state.", "The gap of a halide in r²SCAN+rVV10 is typically 25 to 35% too narrow, by our tests."], "caution": "Some of these results are doubtful; see the notes after them.", "values": {"electron_mass_mₑ": 0.4, "electron_masses_by_direction_mₑ": {"along b": 0.38, "along a": 0.39, "normal to the ab plane": 0.43}, "electron_density_of_states_mass_mₑ": 0.39, "effective_density_of_conduction_states_at_300_K_per_cm3": 6.2e+18, "conduction_bottom_at": "Γ", "distance_to_the_next_conduction_band_eV": 1.41, "hole_mass_mₑ": 3.2, "hole_masses_by_direction_mₑ": {"along b": 1.4, "at 23° from c": 7.7, "at 16° from [101]": 9.9}, "hole_density_of_states_mass_mₑ": 5.4, "effective_density_of_valence_states_at_300_K_per_cm3": 3.2e+20, "valence_top_at": "zone-boundary point k = (1, 0, −0.5)", "distance_to_the_next_valence_band_eV": 0.0}, "structure": {"cell": {"a": 17.195, "b": 7.918, "c": 6.865, "beta": 106.37}, "sites": [["Cs", "4i", 0.2589, 0, 0.8299], ["Mg", "2a", 0, 0, 0], ["Mg", "4h", 0, 0.2607, 0.5], ["Br", "4i", 0.0905, 0, 0.3932], ["Br", "4i", 0.4013, 0, 0.5547], ["Br", "8j", 0.0867, 0.2363, 0.8859]], "relaxed_in": "r²SCAN+rVV10", "starting_structure": "a calculated one from the Alexandria database"}, "ground_state": {"method": "r²SCAN+rVV10", "program": "dft", "energy_above_hull_meV_per_atom": 70, "magnetic_order": "none"}, "notes_on_the_results": {"notes": ["With spin–orbit coupling the valence top is at Γ, so the holes' masses may differ from these."]}, "run_times": {"this_property": ["r²SCAN+rVV10 single point with band energies, 6 runs (13 atoms, 24 k-points): from 15 s (bands at 37 k-points) to 27 s (bands at 270 k-points) on 16 vCPUs (Intel Xeon), summing to 2.1 min.", "BoltzTraP2, band interpolation and Boltzmann transport (13 atoms, 6 bands, 692 irreducible k-points): 18 s on 4 vCPUs (Intel Xeon).", "Together these used 34 vCPU-minutes."]}}